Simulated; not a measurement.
{"formula": "Ag2PdRuF8", "space_group": "P-1", "property": "relaxed structure and formation energy", "method": {"name": "r²SCAN", "program": "dft", "known_error": "On oxides and halides in our tests, it missed measured formation enthalpies by 0.07 eV per atom and volumes by 1% on average. Its competing phases and elements may have used one too. Put on one zero, their energies agreed within 0.13 meV per atom in nine of ten, but about one magnetic run in fifty ended in another state."}, "notes": ["The hull is built from a list of measured and predicted phases of these elements, in the same method. Most of those were relaxed by a learned potential and then loosely by DFT, which in a few left the potential's cell as it was.", "In our tests the cohesive energies of 22 transition metals missed by 0.4 eV per atom on average, and a compound carries its elements' errors in proportion.", "A label such as F1 counts that element's sites, in the structure's order.", "Our list of phases has no other structure of this formula, so none was compared.", "Its gap is called direct or indirect in the zone of the magnetic cell, which is twice as large as the crystal's primitive cell and folds its bands.", "The calculation leaves out spin–orbit coupling, which is strong on Ru, and can change or remove the moments, and with them the order and any gap.", "r²SCAN can choose the wrong magnetic order, or give one to a crystal that really has none."], "caution": "Some of these results are doubtful; see the notes after them.", "values": {"formation_energy_eV_per_atom": -1.572, "energy_above_hull_meV_per_atom": 36, "cohesive_energy_eV_per_atom": 3.5, "band_gap_eV": 0.72, "gap_is_direct": false, "least_direct_gap_eV": 0.74, "density_g_per_cm3": 5.48, "volume_Å3_per_atom": 14.53, "magnetic_order": "antiferromagnetic", "kind_of_order_is_decided_in_this_method": true, "net_moment_μB_per_formula_unit": 0.0, "dimensions_of_bonding": 3, "is_polar": false, "nearest_neighbours_Å": {"Ru–F": 1.89, "Pd–F": 1.96, "Ag–F": 2.33}, "neighbours": {"Ag": "7 F at 2.33 to 2.83 Å", "Pd": "4 F (2 at 1.96 and 2 at 2.05 Å) [PdF₄ square]", "Ru": "6 F (2 at 1.89, 2 at 1.93 and 2 at 1.97 Å) [RuF₆ octahedron, angles 85 to 95°]", "F1": "1 Ru at 1.97 Å, 1 Pd at 2.05 Å (Ru–F–Pd 122°) and 1 Ag at 2.57 Å", "F2": "1 Ru at 1.93 Å and 2 Ag at 2.45 and 2.83 Å", "F3": "1 Pd at 1.96 Å and 2 Ag at 2.33 and 2.37 Å", "F4": "1 Ru at 1.89 Å and 2 Ag at 2.46 and 2.47 Å"}, "shortest_distances_of_other_pairs_Å": {"Ag–Ag": 3.49, "Pd–Ru": 3.52, "Ag–Ru": 3.57, "Ag–Pd": 3.75}, "lowest_mixture_of_other_formulas": [{"formula": "AgRuF6", "space_group": "R-3", "share_of_atoms": 0.667, "formation_energy_eV_per_atom": -1.849, "structure_is_from": "Alexandria"}, {"formula": "Ag2PdF4", "space_group": "P2_1/c", "share_of_atoms": 0.292, "formation_energy_eV_per_atom": -1.288, "structure_is_by_analogy": true}, {"formula": "Pd", "share_of_atoms": 0.042}], "energy_above_that_mixture_meV_per_atom": 36}, "structure": {"cell": {"a": 4.75, "b": 5.235, "c": 7.03, "alpha": 87.22, "beta": 90.59, "gamma": 87.19}, "sites": [["Ag", "2i", 0.4451, 0.5186, 0.7444], ["Pd", "1a", 0, 0, 0], ["Ru", "1b", 0, 0, 0.5], ["F", "2i", 0.148, 0.1227, 0.7407], ["F", "2i", 0.1112, 0.2962, 0.3497], ["F", "2i", 0.3007, 0.7296, 1.0144], ["F", "2i", 0.3385, 0.8036, 0.4614]], "relaxed_in": "r²SCAN", "before_relaxation": {"source": "a calculated one from the Alexandria database", "space_group": "P-1", "cell": {"a": 4.999, "b": 5.308, "c": 7.211, "alpha": 85.88, "beta": 87.9, "gamma": 85.78}, "sites": [["Ag", "2i", 0.4646, 0.4935, 0.7509], ["Pd", "1a", 0, 0, 0], ["Ru", "1b", 0, 0, 0.5], ["F", "2i", 0.1229, 0.1335, 0.733], ["F", "2i", 0.1367, 0.2758, 0.3411], ["F", "2i", 0.3027, 0.7329, 0.9989], ["F", "2i", 0.3307, 0.7868, 0.48]]}}, "notes_on_the_results": {"notes": ["DFT reaches this structure both by itself and after a learned potential has taken the relaxation's first steps. No distortion of lower symmetry was looked for, except any that an order of spins or orbitals brings, so the crystal may be unstable against one.", "Through its 7 F, Ag shares edges with 2 Ag and 1 Ru, and corners with 2 Ag, 3 Pd and 3 Ru. Through its 4 F, Pd shares corners with 6 Ag and 2 Ru. Through its 6 F, Ru shares edges with 2 Ag, and corners with 6 Ag and 2 Pd.", "The formation energy is relative to fcc Ag, fcc Pd (ferromagnetic in r²SCAN, unlike the real metal; the moments lower that metal by about 10 meV per Pd atom), hcp Ru and F₂ molecules.", "Without a U, the gap in r²SCAN of a compound with moments on an open d shell can be several times too narrow."]}, "run_times": {"relaxation_and_ground_state": ["The learned potential PET-MAD, first guess at the structure, which DFT may not use (12 atoms): 12 s on 4 vCPUs (Intel Xeon).", "r²SCAN single point, 3 runs (12 atoms): from 10 s (108 k-points, light settings) to 25 s (60 k-points, spin-polarised) on 4 vCPUs (AMD EPYC), summing to 58 s.", "r²SCAN single point, 15 runs (spin-polarised): from 9 s (12 atoms, 112 k-points, light settings) to 41 s (24 atoms, 112 k-points) on 16 vCPUs (AMD EPYC), summing to 4.7 min.", "r²SCAN relaxation, 2 runs (12 atoms, spin-polarised): 21 s (60 k-points, 7 steps) and 29 s (108 k-points, 10 steps) on 16 vCPUs (AMD EPYC).", "r²SCAN single point with band energies, 2 runs (24 atoms, 112 k-points, spin-polarised): 58 s (bands at 54 k-points) and 1.7 min (bands at 225 k-points) on 16 vCPUs (AMD EPYC).", "Together these used 2.3 vCPU-hours."]}}